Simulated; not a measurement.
{"formula": "Mn2Fe4Ga2C", "space_group": "P4/mmm", "property": "relaxed structure and formation energy", "method": {"name": "r²SCAN", "program": "dft", "known_error": "On magnetic metals in our tests, it missed measured formation enthalpies by 0.08 eV per atom and volumes by 2% on average. Its competing phases and elements may have used any of our builds. Put on one zero, their energies agreed within 0.13 meV per atom in nine of ten, but about one magnetic run in fifty ended in another state."}, "notes": ["A learned potential took the relaxation's first steps, and DFT finished it. No distortion of lower symmetry was looked for, except any that an order of spins or orbitals brings, so the crystal may be unstable against one.", "The hull is built from a list of measured and predicted phases of these elements, in the same method. Most of those were relaxed by a learned potential and then loosely by DFT, which in a few left the potential's cell as it was.", "In our tests the cohesive energies of 22 transition metals missed by 0.4 eV per atom on average, and a compound carries its elements' errors in proportion.", "The states at the Fermi level are averaged over about 0.1 eV.", "A label such as Fe1 counts that element's sites, in the structure's order.", "Our list of phases has no other structure of this formula, so none was compared.", "r²SCAN puts the magnetic metals Cr, Fe and Co too low in energy beside many of their compounds, so one that has been made can seem unstable, most of all where that element is among its competing phases. In our tests, the formation energies of CoSb, Co₂P, Zr₂Co, HfCo₂, FeGe, FeSi and Cr₃Si lay about 0.1 to 0.2 eV per atom above measured ones, but those of Pt's alloys with Cr or Fe (CrPt₃, FePt, FePt₃ and Fe₃Pt) lay about as far below.", "r²SCAN can give a metal moments that are too large, or that the real one lacks, and can choose the wrong order."], "structure": {"cell": {"a": 4.016, "c": 6.741}, "sites": [["Mn", "2e", 0, 0.5, 0.5], ["Fe", "2f", 0, 0.5, 0], ["Fe", "2g", 0, 0, 0.2147], ["Ga", "2h", 0.5, 0.5, 0.2347], ["C", "1b", 0, 0, 0.5]], "relaxed_in": "r²SCAN", "before_relaxation": {"source": "a calculated one, made by putting other elements into a structure from the Materials Project or the Crystallography Open Database and relaxing it with the learned potential PET-OMat", "space_group": "P4/mmm", "cell": {"a": 3.81, "c": 7.156}, "sites": [["Mn", "2e", 0, 0.5, 0.5], ["Fe", "2f", 0, 0.5, 0], ["Fe", "2g", 0, 0, 0.227], ["Ga", "2h", 0.5, 0.5, 0.2451], ["C", "1b", 0, 0, 0.5]]}}, "values": {"formation_energy_eV_per_atom": -0.093, "energy_above_hull_meV_per_atom": 42, "cohesive_energy_eV_per_atom": 4.36, "band_gap_eV": 0.0, "states_at_fermi_level_per_eV_per_atom": 0.5, "unenhanced_sommerfeld_coefficient_mJ_per_K2_per_mol_of_atoms": 1.18, "density_g_per_cm3": 7.4, "volume_Å3_per_atom": 12.08, "magnetic_order": "ferromagnetic", "kind_of_order_is_decided_in_this_method": true, "net_moment_μB_per_formula_unit": 16.5, "dimensions_of_bonding": 3, "is_polar": false, "nearest_neighbours_Å": {"Fe–C": 1.92, "Mn–C": 2.01, "Fe–Fe": 2.48, "Fe–Ga": 2.56}, "neighbours": {"Mn": "2 C at 2.01 Å (180° apart), 4 Ga at 2.69 Å, 4 Fe at 2.78 Å and 4 Mn at 2.84 Å", "Fe1": "8 Fe (4 at 2.48 and 4 at 2.84 Å) and 4 Ga at 2.56 Å [distorted cuboctahedron]", "Fe2": "1 C at 1.92 Å, 5 Fe (4 at 2.48 and 1 at 2.89 Å), 4 Mn at 2.78 Å and 4 Ga at 2.84 Å", "Ga": "8 Fe (4 at 2.56 and 4 at 2.84 Å) and 4 Mn at 2.69 Å", "C": "2 Fe at 1.92 Å and 4 Mn at 2.01 Å [CFe₂Mn₄ octahedron]"}, "shortest_distances_of_other_pairs_Å": {"Ga–Ga": 3.16}, "lowest_mixture_of_other_formulas": [{"formula": "Mn2GaC", "space_group": "P6_3/mmc", "share_of_atoms": 0.444, "formation_energy_eV_per_atom": -0.173, "structure_is_by_analogy": true}, {"formula": "Fe5Ga", "space_group": "C2/m", "share_of_atoms": 0.333, "formation_energy_eV_per_atom": -0.09, "structure_is_by_analogy": true}, {"formula": "Fe3Ga", "space_group": "Pm-3m", "share_of_atoms": 0.222, "formation_energy_eV_per_atom": -0.126, "structure_is_from": "the Materials Project"}], "energy_above_that_mixture_meV_per_atom": 42}, "notes_on_the_results": {"notes": ["The formation energy is relative to antiferromagnetic δ-Mn (lower in r²SCAN than its usual form), ferromagnetic bcc Fe, α-Ga and graphite."]}, "run_times": {"relaxation_and_ground_state": ["The learned potential PET-OMat, first guess at the structure, which DFT may not use (9 atoms): 9 s on 4 vCPUs (Intel Xeon).", "r²SCAN single point, 28 runs: from 6 s (9 atoms, 100 k-points, spin-polarised) to 55 s (18 atoms, 216 k-points, spin-polarised, light settings) on 4 vCPUs, summing to 12 min.", "r²SCAN relaxation, 2 runs (spin-polarised, 7 steps): 13 s (9 atoms, 384 k-points) and 38 s (18 atoms, 192 k-points) on 16 vCPUs.", "r²SCAN relaxation (9 atoms, 810 k-points, spin-polarised, 5 steps): 4 s on one H100 GPU.", "r²SCAN relaxation, 4 runs (spin-polarised): from 28 s (9 atoms, 384 k-points, 6 steps) to 96 s (18 atoms, 243 k-points, 6 steps) on 4 vCPUs, summing to 4.2 min.", "r²SCAN single point with band energies (9 atoms, 784 k-points, bands at 193 k-points, spin-polarised): 33 s on 4 vCPUs (Intel Xeon 6975P-C).", "Together these used 79 vCPU-minutes and 4 s of an H100."]}}